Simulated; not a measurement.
{"formula": "Pu3Cl3F5", "space_group": "P-62m", "property": "band gap", "method": {"name": "HSE06, without phonons or spin–orbit coupling", "program": "dft"}, "notes": ["HSE06 exaggerates a metal's splitting of the spins, and can make a half-metal of one that really has no such gap, or no moments.", "The calculation keeps the crystal's symmetry, so it could miss a gap that needs orbitals or charges to order, or atoms to pair.", "The remaining notes are on the crystal's structure and ground state.", "A partly filled 5f shell has several states in r²SCAN, and a calculation can end in one that is up to 0.1 eV per atom above the lowest, with another gap and another ranking of the magnetic orders. In our tests, r²SCAN's volumes for metals with moments on plutonium ran from 6% too small to 10% too large.", "The ground state's moments on plutonium are the spins alone, without the orbital moments that spin–orbit coupling brings. The real moments on plutonium, and their order, may be quite different, and in many such metals they vanish.", "DFT can miss strong correlation in the 5f bands of plutonium, so the real states at the Fermi level may be quite different.", "Without a U, r²SCAN can turn an insulating oxide or halide with moments into a metal.", "r²SCAN can give a metal moments that are too large, or that the real one lacks, and can choose the wrong order."], "caution": "Some of these results are doubtful; see the notes after them.", "structure": {"cell": {"a": 7.352, "c": 5.504}, "sites": [["Pu", "3f", 0.3546, 0, 0], ["Cl", "3g", 0.3215, 0, 0.5], ["F", "2c", "1/3", "2/3", 0], ["F", "3f", 0.713, 0, 0]], "relaxed_in": "r²SCAN", "starting_structure": "a calculated one from the Alexandria database"}, "values": {"band_gap_eV": 0.0, "gap_of_one_spin_eV": 6.43}, "ground_state": {"method": "r²SCAN", "program": "dft", "energy_above_hull_meV_per_atom": 87, "band_gap_eV": 0.0, "band_gap_with_spin_orbit_eV": 0.0, "magnetic_order": "ferromagnetic", "kind_of_order_is_decided_in_this_method": false}, "notes_on_the_results": {"notes": ["It is a half-metal in HSE06: the minority spin has a gap of 6.43 eV, with the Fermi level about 5.2 eV above the gap's lower edge.", "In r²SCAN it is a half-metal too.", "The remaining notes are on the crystal's structure and ground state.", "The magnetic order is undecided, since the lowest states are too close to rank with confidence."], "on_the_method": {"known_error": "In our tests HSE06 and r²SCAN disagreed on which magnets are half-metals, as on Co₂MnSi and Co₂FeSi, and we have no test of one spin's gap against measurement."}}, "run_times": {"this_property": ["HSE06 single point with band energies, with its SCF unconverged, 2 runs (11 atoms, 80 k-points, bands at 7 k-points, spin-polarised): 27 to 50 s each on 16 vCPUs (AMD EPYC).", "PBEsol+U single point, 3 runs (11 atoms, 12 k-points, spin-polarised): 14 to 62 s each on 4 vCPUs (Intel Xeon), summing to 1.7 min.", "PBEsol+U search for the lowest filling of the orbitals (11 atoms, 12 k-points, spin-polarised, light settings): 61 s on 4 vCPUs (Intel Xeon).", "HSE06 single point with band energies (11 atoms, 80 k-points, bands at 7 k-points, spin-polarised): 2.3 min on 32 vCPUs (AMD EPYC).", "Together these used 1.7 vCPU-hours."]}}